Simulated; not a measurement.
{"guest": "Mo", "face": "Al₃Ti(110)", "about": "Mo in place of Al, from the face inwards. That bears on whether it gathers at the face of a growing film of Al3Ti, or is buried in it. The face was cut from the crystal with a = 3.83, c = 8.61 Å, with Al outermost.", "method": "Plane-wave PAW DFT in VASP 6.6.1, with its usual datasets at 450 eV. rev-vdW-DF2 made the structures, from the proposals of the learned potential PET-MAD. RPBE, BEEF-vdW and r²SCAN+rVV10 are single points on those, with all lengths scaled to each one's own lattice. The face is an ideal one, in a small cell with no other defect, and energies are electronic unless they say otherwise. The slab is Al42Ti12, 10.8 Å thick with its lowest 18 atoms held, in a cell of 0.70 nm² by 24.3 Å. Its k-mesh is 3×3 for structures and 4×4 shifted for energies, which are extrapolated from a Gaussian smearing of 0.2 eV, and have a dipole correction. The slab's runs have no spin, and each state was tested for a magnet from one start in rev-vdW-DF2. Against rev-vdW-DF2's, lengths are +1.0% in RPBE, +0.1% in BEEF-vdW, -0.4% in r²SCAN+rVV10. The guest is counted from solid Mo, and the atom that it replaces from solid Al, which needn't be in equilibrium with this compound.", "search": "One Al atom was replaced in each of 4 of its planes, which belong to 2 unlike sublattices. Energies are compared within each. At each site, PET-MAD relaxed 32 starts up to 1.5 Å off the site, and DFT the lowest one or two that stayed within 2.4 Å of it and left the other atoms on theirs. Any structure in which whole planes of the film had slid was set aside, even if lower, since these values are for the unfaulted film. The guest may be lower between the atoms, on top of the face, or where a neighbour has filled the site, none of which is sought here, and nor is any barrier.", "known_errors": ["Our check against measurements, mostly quoted ones, had only lone atoms in pure metals, with no halogen and only two on a lattice site. It added the interstitials' zero-point energies. For the deepest H's energy against the enthalpy of solution in the bulk, in 14 cases (H), rev-vdW-DF2 was off by a mean 0.11 eV (24% of their mean size), and by 21% in the changes between them, which met our mark. The first figure is 42% in RPBE, 52% in BEEF-vdW and 23% in r²SCAN+rVV10. For the face's state against the deepest, beside the enthalpy of segregation, in 15 cases (C, S, Si and H), rev-vdW-DF2 was off by a mean 0.29 eV (23% of their mean size), and by 56% in the changes between them, which missed our mark. The first figure is 25% in RPBE, 25% in BEEF-vdW and 30% in r²SCAN+rVV10. Those on a lattice site were off by 0.70 eV (50%) and 0.75 eV (79%), against measurements that we had marked beforehand as weak.", "In random samples, the differences between a case's states and tops moved by a mean 0.01 eV (1% of their mean size) and at most 0.10 eV, in 174 cases, with two more k-points each way in rev-vdW-DF2. Lone atoms' formation energies then moved by a mean 0.01 eV (1% of their mean size) and at most 0.14 eV, in 171 cases. The Bader charges' grid wasn't tested.", "Our DFT code, a second code with its own datasets, differed on the energies between states and tops by a mean 0.02 eV (1% of their mean size) and at most 0.14 eV, in 122 cases, and in r²SCAN+rVV10 by a mean 0.02 eV (1% of their mean size) and at most 0.15 eV, in 122 cases. It didn't repeat the formation energies.", "On lattice sites, a larger slab moved those differences in rev-vdW-DF2 by a mean 0.11 eV (13% of their mean size) and at most 0.53 eV, in 18 cases, and the formation energies by a mean 0.09 eV (5% of their mean size) and at most 0.59 eV, in 20 cases.", "Between the atoms, a larger slab moved those differences in rev-vdW-DF2 by a mean 0.08 eV (4% of their mean size) and at most 0.37 eV, in 9 cases, and the formation energies by a mean 0.05 eV (4% of their mean size) and at most 0.20 eV, in 9 cases.", "With three times the starts, on the same potential, 1 of 119 states and 1 of 15 tops were new or over 0.05 eV lower."], "sites": [{"site_under_the_outermost_atoms_Å": 0.0, "sublattice": "A", "the_guest_lies": "in the site", "formation_energy_eV": {"rev-vdW-DF2": 1.99, "RPBE": 1.8, "BEEF-vdW": 1.84, "r²SCAN+rVV10": 2.08, "range": "0.28 eV, 15% of their mean size", "signs": "agree"}, "energy_over_that_at_5.4_Å_eV": {"rev-vdW-DF2": 0.71, "RPBE": 0.6, "BEEF-vdW": 0.59, "r²SCAN+rVV10": 0.74, "range": "0.15 eV, 23% of their mean size", "signs": "agree"}, "in_rev-vdW-DF2": {"move_off_the_site_Å": 0.08, "height_over_the_clean_face's_outermost_atoms_Å": -0.08, "nearest_neighbours_Å": {"Al": [2.58, 2.69, 2.69, 2.73, 2.73], "Ti": [2.68, 2.68]}, "bader_charge_e": -1.44, "largest_move_of_a_film_atom_Å": 0.12, "it_and_its_neighbours_Å": "Mo 0.00 0.00 -0.08; Al 0.00 0.00 -2.66; Ti 0.17 2.42 -1.21; Ti -0.17 -2.42 -1.21; Al 2.40 1.22 0.09; Al -2.40 -1.22 0.09; Al -2.21 1.22 -1.12; Al 2.21 -1.22 -1.12"}}, {"site_under_the_outermost_atoms_Å": 1.1, "sublattice": "B", "the_guest_lies": "in the site", "formation_energy_eV": {"rev-vdW-DF2": 0.62, "RPBE": 0.57, "BEEF-vdW": 0.56, "r²SCAN+rVV10": 0.61, "range": "0.06 eV, 10% of their mean size", "signs": "agree"}, "energy_over_that_at_4.0_Å_eV": {"rev-vdW-DF2": -0.2, "RPBE": -0.21, "BEEF-vdW": -0.22, "r²SCAN+rVV10": -0.23, "range": "0.03 eV, 14% of their mean size", "signs": "agree"}, "in_rev-vdW-DF2": {"move_off_the_site_Å": 0.22, "height_over_the_clean_face's_outermost_atoms_Å": -1.33, "nearest_neighbours_Å": {"Ti": [2.7, 2.71, 2.71], "Al": [2.78, 2.78, 2.79, 2.79, 2.85, 2.85, 2.86, 2.86]}, "bader_charge_e": -1.0, "largest_move_of_a_film_atom_Å": 0.11, "it_and_its_neighbours_Å": "Mo 0.00 0.00 -1.33; Ti 0.00 -0.01 -4.03; Ti 2.40 1.26 -1.25; Ti -2.39 -1.27 -1.25; Al -2.14 1.18 0.01; Al 0.23 2.43 0.01; Al 2.14 -1.19 0.01; Al -0.22 -2.44 0.01; Al 0.21 2.52 -2.65; Al -2.20 1.25 -2.65; Al 2.21 -1.26 -2.65; Al -0.20 -2.53 -2.65"}}, {"site_under_the_outermost_atoms_Å": 4.0, "sublattice": "B", "the_guest_lies": "in the site", "formation_energy_eV": {"rev-vdW-DF2": 0.82, "RPBE": 0.78, "BEEF-vdW": 0.78, "r²SCAN+rVV10": 0.84, "range": "0.06 eV, 7% of their mean size", "signs": "agree"}, "in_rev-vdW-DF2": {"move_off_the_site_Å": 0.02, "height_over_the_clean_face's_outermost_atoms_Å": -3.95, "nearest_neighbours_Å": {"Ti": [2.71, 2.73, 2.73, 2.73], "Al": [2.83, 2.83, 2.84, 2.84, 2.88, 2.88, 2.88, 2.88]}, "bader_charge_e": -0.98, "largest_move_of_a_film_atom_Å": 0.07, "it_and_its_neighbours_Å": "Mo 0.00 0.00 -3.95; Ti 0.00 0.00 -6.65; Ti 2.41 1.27 -4.02; Ti -2.41 -1.28 -4.02; Ti 0.00 0.00 -1.22; Al 2.19 -1.23 -2.63; Al 0.21 2.50 -2.63; Al -0.21 -2.50 -2.63; Al -2.19 1.23 -2.63; Al -2.19 1.24 -5.35; Al -0.21 -2.51 -5.35; Al 0.21 2.51 -5.35; Al 2.19 -1.24 -5.35"}}, {"site_under_the_outermost_atoms_Å": 5.4, "sublattice": "A", "the_guest_lies": "in the site", "formation_energy_eV": {"rev-vdW-DF2": 1.28, "RPBE": 1.2, "BEEF-vdW": 1.25, "r²SCAN+rVV10": 1.34, "range": "0.14 eV, 11% of their mean size", "signs": "agree"}, "in_rev-vdW-DF2": {"move_off_the_site_Å": 0.03, "height_over_the_clean_face's_outermost_atoms_Å": -5.33, "nearest_neighbours_Å": {"Al": [2.72, 2.72, 2.72, 2.75, 2.85, 2.85, 2.85, 2.85], "Ti": [2.81, 2.81, 2.81, 2.81]}, "bader_charge_e": -1.45, "largest_move_of_a_film_atom_Å": 0.06, "it_and_its_neighbours_Å": "Mo 0.00 0.00 -5.33; Al 0.00 0.00 -2.61; Al 2.40 1.27 -5.34; Al -2.41 -1.27 -5.34; Al 0.00 0.00 -8.08; Ti 2.17 -1.22 -6.63; Ti -0.21 -2.48 -4.03; Ti 0.21 2.48 -4.03; Ti -2.17 1.22 -6.63; Al -0.22 -2.48 -6.72; Al 0.21 2.48 -6.72; Al -2.17 1.22 -3.95; Al 2.17 -1.22 -3.95"}}], "run_times": ["rev-vdW-DF2 single points on a crystal at several volumes in VASP, 3 runs (1 to 4 atoms): 353 to 546 s each on 16 vCPUs (AMD EPYC).", "RPBE single points on a crystal at several volumes in VASP, 3 runs (1 to 4 atoms): 19 to 60 s each on 16 vCPUs (AMD EPYC).", "BEEF-vdW single points on a crystal at several volumes in VASP, 3 runs (1 to 4 atoms): 347 to 553 s each on 16 vCPUs (AMD EPYC).", "r²SCAN+rVV10 single points on a crystal at several volumes in VASP, 3 runs (1 to 4 atoms): 94 to 242 s each on 16 vCPUs (AMD EPYC).", "a search with the learned potential PET-MAD, 5 runs (54 atoms): 29 to 64 s each on 16 vCPUs (AMD EPYC).", "rev-vdW-DF2 relaxation of a slab in VASP, with the learned potential PET-MAD choosing the steps, 7 runs (54 atoms): 331 to 871 s each on 16 vCPUs (AMD EPYC, Intel Xeon).", "rev-vdW-DF2 single point on a slab in VASP, with Bader's charges by critic2, 5 runs (54 atoms): 279 to 1,061 s each on 16 vCPUs (AMD EPYC, Intel Xeon).", "RPBE, BEEF-vdW and r²SCAN+rVV10 single points on a slab in VASP, 5 runs (54 atoms): 1,655 to 3,670 s each on 16 vCPUs (AMD EPYC).", "rev-vdW-DF2 test for spin in VASP, 5 runs (54 atoms): 953 to 1,627 s each on 16 vCPUs (AMD EPYC, Intel Xeon)."]}